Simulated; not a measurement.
{"formula": "Sr6Pd5O15", "space_group": "C2", "property": "point defect", "of": {"defect": "S on O's site", "site": ["O", "2b", 0, 0.3206, 0.5]}, "method": {"name": "HSE06 supercell at one k-point, with the atoms held where r²SCAN left them after a search in PBEsol, and corrected for its size", "program": "VASP 6.6.1, with our DFT code for the band gap and the permittivities, and pydefect 0.10.1 for the correction"}, "notes": ["An electron that might trap itself beside it wasn't sought. Only the nearest neighbours are listed, so longer bonds may be left out.", "In such a compound of Pd, HSE06's gap may be too wide as well as too narrow, and the levels' depths err with it.", "The remaining notes are on the crystal's structure and ground state.", "In our tests on compounds of Rh, Ir, Pd, Pt or Au with oxygen or a halogen, the gap in r²SCAN was typically 30 to 50% narrower than HSE06's, which may itself be too wide."], "caution": "Some of these results are doubtful; see the notes after them.", "values": {"host_band_gap_eV": 2.55, "stable_charges": null, "transition_levels": [{"charges": "+1/0", "above_valence_band_eV": null, "below_conduction_band_eV": null}, {"charges": "0/-1", "above_valence_band_eV": null, "below_conduction_band_eV": null}, {"charges": "-1/-2", "above_valence_band_eV": null, "below_conduction_band_eV": null}]}, "structure": {"cell": {"a": 10.645, "b": 9.627, "c": 7.097, "beta": 98.26}, "sites": [["Sr", "2a", 0, 0, 0], ["Sr", "2b", 0, 0.8209, 0.5], ["Sr", "4c", 0.1719, 0.3314, 0.8392], ["Sr", "4c", 0.1874, 0.4801, 0.3458], ["Pd", "2a", 0, 0.5992, 0], ["Pd", "4c", 0.0963, 0.1616, 0.403], ["Pd", "4c", 0.2065, 0.6687, 0.7898], ["O", "2b", 0, 0.3206, 0.5], ["O", "4c", 0.0328, 0.5903, 0.7254], ["O", "4c", 0.0791, 0.0869, 0.6609], ["O", "4c", 0.1119, 0.2435, 0.1483], ["O", "4c", 0.1395, 0.8477, 0.8505], ["O", "4c", 0.1875, 0.9988, 0.3027], ["O", "4c", 0.1918, 0.5991, 0.0462], ["O", "4c", 0.2275, 0.7345, 0.5205]], "relaxed_in": "r²SCAN", "starting_structure": "a guess, made by putting other elements into another crystal's structure, and relaxing or resizing it with learned potentials"}, "ground_state": {"method": "r²SCAN", "program": "our DFT code", "energy_above_hull_meV_per_atom": 10, "magnetic_order": "none"}, "notes_on_the_results": {"notes": ["Charges from +2 to −2 were calculated, in a supercell of 52 atoms whose images lie 9.5 Å apart. There, at one mean-value k-point, away from Γ, VASP relaxed 17 defect structures with PBEsol, and then, with r²SCAN, the best at each charge that the defect held. A relaxation stops, often at its first step in the second functional, once it is predicted to gain under 4 meV more in the first or 8 meV in the second, and that gain is counted. One that runs out of steps may have up to 50 meV left. The size correction (after Kumagai and Oba) uses a static permittivity of 15 to 20 by axis. Of three sites it is on the one that is lowest at a charge of 0, by 0.22 and 0.38 eV in PBEsol. Its other charges were started only there, and on another site its levels may differ. Of the eight sites that O has, only three were calculated.", "VASP then ran HSE06 on four of the defect's structures and on the perfect cell, with the atoms held. Those are the states that were stable in r²SCAN or might become so, and the hybrid hasn't tested any other charge. The valence-band top is the perfect cell's highest level, moved by r²SCAN's step from its k-point to the true top, and the gap of 2.5 eV is HSE06's by our DFT code.", "The study in r²SCAN has these doubts. At a charge of −1, but for the move of the conduction-band bottom to HSE06's, electrons are bound hardly more deeply than in the perfect crystal, if at all, and may lie on the host. So that charge isn't counted. A hole traps itself beside it by 0.52 eV, and in the perfect crystal by 0.47 eV, so the defect hardly binds it, and the energy and levels at a charge of +1 aren't counted. Whether a charge more negative than 0 is stable isn't known, since that turns on an energy that this method can't give. The hybrid ran only on its structures, so a level beside a charge of +1 and −1 isn't settled here either.", "As the Fermi level rises through the gap, the defect's charge seems to go from +1 to 0, then −1, then −2. (+1/0) isn't settled, and came out 0.55 eV above the valence-band top and 2.00 eV below the conduction-band bottom. (0/−1) isn't settled, and came out 1.70 eV above the valence-band top and 0.85 eV below the conduction-band bottom. (−1/−2) isn't settled, and came out 2.23 eV above the valence-band top and 0.31 eV below the conduction-band bottom.", "Counting from the valence-band top, the study from r²SCAN's energies, in the same gap, has (+1/0) at 0.52 eV; (0/−1) at 1.80 eV; (−1/−2) at 2.27 eV. That study's energy at a charge of +1 isn't plain r²SCAN's, whose self-interaction tends to spread a carrier. The trapped hole's energy is taken from its orbital, as calculated in the same structure without that carrier. Not all of that study's levels are settled.", "At a charge of 0, it has 2 Pd at 2.29 Å, where O had 2 Pd at 2.02 Å, and lies 0.3 Å off the site. At a charge of −1, with one unpaired electron and 67% of the atoms' spin on two Pd and one O, it has 2 Pd at 2.34 Å and 2 O at 2.84 Å, where O had 2 Pd at 2.02 Å, and lies 0.4 Å off the site. At a charge of +1, with one unpaired electron and 77% of the atoms' spin on one Pd and one O, it has 2 Pd at 2.29 Å, where O had 2 Pd at 2.02 Å, and lies 0.3 Å off the site. At a charge of −2, it has 2 Pd at 2.40 Å, 2 O at 2.81 Å and 2 Sr at 2.83 Å, where O had 2 Pd at 2.02 Å and 2 Sr at 2.86 Å, and lies 0.6 Å off the site.", "With self-interaction taken out, the study in r²SCAN traps a hole 0.52 eV from the valence-band top, at a charge of +1. Methods can differ by half an eV or more on such a carrier, even on one structure."], "on_the_method": {"known_error": "This sort of defect wasn't checked systematically, but donors' levels deeper than 0.1 eV were 0.3 eV from measured ones on average, and anion vacancies' 0.5 eV."}}, "run_times": {"this_property": ["Our DFT code, r²SCAN single point (26 atoms, 30 k-points): 36 s on 4 vCPUs (Intel Xeon).", "Our DFT code, HSE06 single point with band energies (26 atoms, 50 k-points, bands at 1 k-point): 5.1 min on 16 vCPUs (Intel Xeon).", "Our DFT code, r²SCAN single point with band energies (26 atoms, 54 k-points, bands at 4 k-points): 18 s on 16 vCPUs (Intel Xeon).", "Our DFT code, r²SCAN DFPT Γ-point phonons, permittivity and Born charges with their ground state (26 atoms, 75 k-points, further k-points of its own for the field's response): 4.2 min on 16 vCPUs (Intel Xeon).", "pydefect, finite-size charge corrections, 27 runs: 2 to 4 s each on 4 vCPUs, summing to 76 s.", "Its runs, timed or not, include those on the perfect crystal, and the semilocal search for the defect's structures."]}}